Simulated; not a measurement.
{"formula": "C9H16O4", "space_group": "P-1", "property": "orbital make-up of the electronic states", "method": {"name": "r²SCAN+rVV10, with Löwdin's projections of the states", "program": "our DFT code", "known_error": "In our tests on 61 crystals, our DFT code and VASP agreed within 0.05 eV on a centre and 1 point on a share nine times in ten, but another choice of orbitals often changes a share by 10 to 60% of itself, and typically moves a centre by 0.1 eV, or by 0.3 for an early metal's d and 0.7 for a metal's p."}, "notes": ["Our DFT code projects the states on free atoms' orbitals, made orthogonal by Löwdin's method, and our own script averages over energy, so counts and shares are approximate.", "A shell's centre is the mean energy of the middle 80% of its filled states, over all its element's atoms, and its marks are the means around their 10% and 90% points. Its count includes its share of the bonds, so a formally empty shell has one too.", "What a shell has below the lowest energy that is counted, as in the 2s bands of N, O and F, is left out, so its count can be short.", "Energies are from the valence-band top, and states are counted down to −12 eV. A shell may have gaps between its marks, so its centre is a mean and needn't be a level. Weight in a distant band can pull a mark far out, and the centre too.", "The shares of the highest filled and the lowest empty state are means over any states that are degenerate with them. Those within 0.3 eV can differ, since a flatter band nearby can outweigh that state.", "The rest of the states lies in shells that aren't named, such as most elements' outer s, or in no orbital, as between the atoms.", "The remaining notes are on the crystal's structure and ground state.", "In a crystal of molecules, the gap in r²SCAN+rVV10 was typically 35 to 45% narrower than by G₀W₀ in our tests."], "structure": {"cell": {"a": 7.225, "b": 7.789, "c": 8.418, "alpha": 89.65, "beta": 106.69, "gamma": 90.89}, "sites": [["C", "2i", 0.0121, 0.2658, 0.363], ["C", "2i", 0.0795, 0.1726, 0.2301], ["C", "2i", 0.0809, 0.8366, 0.9286], ["C", "2i", 0.174, 0.8109, 0.6128], ["C", "2i", 0.2304, 0.7038, 0.4828], ["C", "2i", 0.267, 0.9108, 0.913], ["C", "2i", 0.3326, 0.8181, 0.7782], ["C", "2i", 0.4103, 0.7669, 0.4411], ["C", "2i", 0.4597, 0.6635, 0.3093], ["H", "2i", 0.0125, 0.5995, 0.6737], ["H", "2i", 0.1271, 0.2639, 0.4804], ["H", "2i", 0.1149, 0.0394, 0.269], ["H", "2i", 0.11, 0.7003, 0.3689], ["H", "2i", 0.1357, 0.3494, 0.9389], ["H", "2i", 0.1462, 0.9434, 0.5667], ["H", "2i", 0.2067, 0.235, 0.2092], ["H", "2i", 0.2405, 0.0457, 0.8767], ["H", "2i", 0.2515, 0.5711, 0.5272], ["H", "2i", 0.3083, 0.459, 0.0486], ["H", "2i", 0.3762, 0.906, 0.033], ["H", "2i", 0.3746, 0.6871, 0.819], ["H", "2i", 0.3593, 0.336, 0.8254], ["H", "2i", 0.3984, 0.901, 0.4002], ["H", "2i", 0.4614, 0.8847, 0.7643], ["H", "2i", 0.4626, 0.2382, 0.45], ["O", "2i", 0.0628, 0.7863, 0.0618], ["O", "2i", 0.2466, 0.422, 0.9344], ["O", "2i", 0.385, 0.5247, 0.2587], ["O", "2i", 0.403, 0.2624, 0.7434]], "relaxed_in": "r²SCAN+rVV10", "starting_structure": "a measured one from the Crystallography Open Database"}, "values": {"filled_shells": {"C 2p": {"electrons_per_atom": 2.8, "centre_eV": -4.31, "lower_mark_eV": -8.2, "upper_mark_eV": -1.6}, "H 1s": {"electrons_per_atom": 0.7, "centre_eV": -4.72, "lower_mark_eV": -9.2, "upper_mark_eV": -1.7}, "O 2p": {"electrons_per_atom": 4.7, "centre_eV": -3.62, "lower_mark_eV": -7.7, "upper_mark_eV": -0.6}}, "shares_within_0.3_eV_of_the_valence_band_top_percent": {"O 2p": 60, "C 2p": 30, "H 1s": 7, "the rest": 3}, "shares_within_0.3_eV_of_the_conduction_band_bottom_percent": {"C 2p": 56, "O 2p": 26, "H 1s": 11, "the rest": 7}, "shares_of_the_highest_filled_state_percent": {"O 2p": 60, "C 2p": 31, "H 1s": 7, "the rest": 2}, "shares_of_the_lowest_empty_state_percent": {"C 2p": 51, "O 2p": 27, "H 1s": 14, "the rest": 8}}, "ground_state": {"method": "r²SCAN+rVV10", "program": "our DFT code", "energy_above_hull_meV_per_atom": 95, "magnetic_order": "none"}, "notes_on_the_results": {"notes": ["The remaining notes are on the crystal's structure and ground state.", "Its volume ends 6% smaller than in the measured structure from which it began. The calculation leaves out thermal and zero-point expansion."]}, "run_times": {"this_property": ["Our DFT code, r²SCAN+rVV10 single point with density of states (58 atoms, 48 k-points, 392-point k-mesh for the density of states): 97 s on 16 vCPUs (AMD EPYC)."]}}